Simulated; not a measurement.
{"formula": "Ba2FeUO6", "space_group": "Fm-3m", "property": "band gap", "method": {"name": "HSE06, without phonons or spin–orbit coupling", "program": "dft", "known_error": "We have no test on such magnets, and in our tests on four magnetic dioxides of actinides HSE06 missed the measured gap by 0.3 eV on average."}, "notes": ["The least direct gap is taken within one spin.", "Excitations within a partly filled d shell can absorb light far below this gap.", "Spin–orbit coupling, which is left out, splits a partly filled f shell, and may change this gap markedly.", "The remaining notes are on the crystal's structure and ground state.", "The ground state's moments on uranium are the spins alone, without the orbital moments that spin–orbit coupling brings. The real moments on uranium, and their order, may be quite different, or they may vanish.", "r²SCAN+U can choose the wrong magnetic order, or give one to a crystal that really has none."], "structure": {"cell": {"a": 8.382}, "sites": [["Ba", "8c", 0.25, 0.25, 0.25], ["Fe", "4a", 0, 0, 0], ["U", "4b", 0.5, 0.5, 0.5], ["O", "24e", 0.2438, 0, 0]], "relaxed_in": "r²SCAN+U (U = 2.5 eV on Fe and 1 eV on uranium)", "starting_structure": "a measured one from the Crystallography Open Database"}, "values": {"band_gap_eV": 2.79, "gap_type": "between opposite spins", "valence_top_at": "W", "conduction_bottom_at": "Γ", "least_direct_gap_eV": 3.93, "least_direct_gap_at": "Γ", "band_gap_with_spin_orbit_eV": null, "sizes_of_the_largest_moments_within_atomic_spheres_μB": {"Fe": 4.06, "U": 0.96}}, "ground_state": {"method": "r²SCAN+U", "program": "dft", "energy_above_hull_meV_per_atom": 0, "band_gap_eV": 1.81, "band_gap_with_spin_orbit_eV": 1.64, "magnetic_order": "ferromagnetic"}, "notes_on_the_results": {"notes": ["The valence top is in the majority spin, and the conduction bottom in the other.", "HSE06 with spin–orbit coupling isn't set up here for magnets. The change that the coupling makes in r²SCAN+U would leave a gap of 2.62 eV, but what it does to this partly filled shell there needn't hold in HSE06."]}, "run_times": {"this_property": ["HSE06 single point, 2 runs (10 atoms, 4×4×4 k-mesh, spin-polarised): 24 to 46 s each on 16 vCPUs (AMD EPYC).", "PBEsol+U single point, 2 runs (10 atoms, 16 k-points, spin-polarised): 3 to 4 s each on 4 vCPUs (AMD EPYC).", "PBEsol+U search for the lowest filling of the orbitals (10 atoms, 16 k-points, spin-polarised, light settings): 13 s on 4 vCPUs (AMD EPYC).", "Together these used 20 vCPU-minutes."]}}